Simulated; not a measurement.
{"formula": "AgBi4F13", "space_group": "I-4", "property": "lattice thermal conductivity", "of": {"temperature_K": 600}, "method": {"name": "the phonons' Boltzmann equation with three-phonon, four-phonon and isotope scattering, and wave-like tunnelling between branches, on forces from r²SCAN", "program": "The DFT code, phono3py 4.13 and FourPhonon 1.3, with our own scripts for the force constants", "known_error": "In our tests near 300 K, some in PBEsol, crystals that were too anharmonic for this method or had imaginary modes came out at 0.3 to 4 times the measured value."}, "notes": ["The crystal is taken as perfectly ordered, and any mixing of its elements on one kind of site, as in a solid solution, would usually lower the conductivity, and greatly if their masses differ widely.", "Wavevectors q are in the reciprocal axes of the conventional cell.", "The vibrations are calculated without spin–orbit coupling, which can shift them with such heavy atoms.", "The remaining notes are on the crystal's structure and ground state.", "r²SCAN puts Cu's and Ag's filled d levels too high, so such a compound's gap is typically 1 to 2 eV too narrow, and can close.", "With spin–orbit coupling a gap in r²SCAN is usually too narrow, so it needn't be nearer the real one than the gap without."], "caution": "Some of these results are doubtful; see the notes after them.", "structure": {"cell": {"a": 9.093, "c": 6.043}, "sites": [["Ag", "2a", 0, 0, 0], ["Bi", "8g", 0.0618, 0.2976, 0.5095], ["F", "2c", 0, 0.5, 0.25], ["F", "8g", 0.0665, 0.3588, 0.8935], ["F", "8g", 0.0834, 0.8588, 0.6871], ["F", "8g", 0.1204, 0.7704, 0.2765]], "relaxed_in": "r²SCAN", "starting_structure": "a guess, made by putting other elements into another crystal's structure, and relaxing or resizing it with learned potentials"}, "values": {"conductivity_W_per_m_K": null}, "ground_state": {"method": "r²SCAN", "program": "dft", "energy_above_hull_meV_per_atom": 0, "magnetic_order": "none"}, "notes_on_the_results": {"notes": ["The conductivity isn't settled, since at 600 K the calculated widths of its phonons are on average 20.2% of their frequencies, counting none as over 100%, and we trust this perturbation theory only up to 8%. The fitted force constants give no imaginary phonon.", "The solution itself came to 0.79 W/(m K), as a mean over directions. That and the figures below may be far off, and count as no values. In our tests, crystals that were too anharmonic mostly came out at 0.4 to 0.9 times their measured conductivities, but CuI at 4 times. The force constants were fitted to the forces in 78 randomly displaced supercells, with Born charges found by perturbation theory with r²SCAN.", "By direction, the solution came to 0.80 W/(m K) in the plane of a and b, and 0.77 along c.", "The heat capacity is 2.90 MJ/(m³ K). In displacements as large as classical thermal motion's, the cubic forces are 25% of the harmonic ones. The strongest bonds set that figure, which says little of a loosely held atom. Over all the modes, most of which carry little heat, the phonons' widths are on average 20.2% of their frequencies. Four-phonon collisions make 27% of the scattering of those that carry the heat.", "Half of the heat is carried by phonons below 30 cm⁻¹, and nine tenths below 231, in a spectrum that reaches 455. Half is carried by free paths of over 3.0 nm, in modes that hold 0.45% of the heat capacity. Half is carried by phonons that are faster than 1.6 km/s, and half by those that live longer than 1.8 ps. These medians follow whichever modes still carry the heat, so more scattering can raise them.", "By frequency, in steps of 50 cm⁻¹ from zero, the shares of the heat are 69, 11, 4, 4, 3, 3 and 3%, with 3% above 350. By branch, counted from the lowest at each wavevector, the first 6 carry 22, 29, 17, 1, 3 and 2%, and the other 48 together 26%.", "These are the 8 modes with the largest shares of the heat on this mesh of 350 wavevectors, each with its number of equivalent wavevectors, its frequency, speed and lifetime, and their joint share: branch 3 at q = (1/5, 0, 0), ×4, 24 cm⁻¹, 3.0 km/s, 3.5 ps, 6.6%; branch 2 at q = (1/5, 0, 1/7), ×8, 21 cm⁻¹, 1.8 km/s, 4.9 ps, 5.8%; branch 2 at q = (1/5, 0, 0), ×4, 15 cm⁻¹, 1.9 km/s, 7.5 ps, 5.7%; branch 1 at q = (1/5, 0, 0), ×4, 13 cm⁻¹, 1.7 km/s, 7.6 ps, 4.6%; branch 1 at q = (1/5, 0, 1/7), ×8, 19 cm⁻¹, 1.7 km/s, 3.7 ps, 3.9%; branch 3 at q = (0, 0, 1/7), ×2, 27 cm⁻¹, 3.3 km/s, 2.6 ps, 3.1%; branch 2 at q = (1/5, 1/5, 1/7), ×8, 24 cm⁻¹, 1.7 km/s, 3.4 ps, 3.1%; branch 3 at q = (1/5, 0, 1/7), ×8, 33 cm⁻¹, 2.3 km/s, 1.4 ps, 2.9%. The modes nearest Γ also stand for the longer waves that the mesh misses, so their shares, and those of the lowest frequencies, depend on the mesh. The four-phonon rates are sampled at random, so the lifetime and share of a mode that is scattered mostly that way can be far off.", "It would be 8% higher without four-phonon scattering, the same with one isotope of each element, and the same by relaxation times. Tunnelling between modes gives 79% of it, or 0.63 W/(m K), which is left out of the shares of the heat above. Our own correction for the longest sound waves, which phono3py's mesh samples poorly, gives 4% of the conductivity. In grains of 100 nm, whose walls scatter every phonon, it is 0.78 W/(m K), or 99% as much. That includes 0.63 W/(m K) of tunnelling, which was calculated again with the walls' scattering added to the modes' widths. Of the heat in those grains, tunnelling aside, half is carried below 31 cm⁻¹ and nine tenths below 241, and the lowest three branches carry 66%. With tunnelling, the conductivity within such a grain is 0.79 W/(m K) along a, 0.79 along b and 0.76 along c. Tunnelling isn't calculated again for the mean values without four-phonon scattering and with one isotope of each element, but is held at 0.63 W/(m K).", "By the fitted force constants, the lowest optical mode at Γ is 49 cm⁻¹, moving the atoms mostly perpendicular to c, with 74% of its kinetic energy on Ag and 19% on Bi; and the lowest mode of the waves that double the cell, at q = (1/2, 1/2, 0), is 33 cm⁻¹, with 65% of its kinetic energy on Bi, 22% on Ag and 14% on F. Under 40 cm⁻¹ the fit can be off by tens of cm⁻¹, and can hide a weak instability. A mode can be low because its atoms are heavy, so these shares needn't show which atom is held most loosely.", "At 600 K its phonons are strongly damped. Heat then also shifts their frequencies, which is left out, and can change the value by a third or more.", "A separate calculation of its harmonic spectrum, by frozen waves, found no imaginary mode at its own wavevectors."]}, "run_times": {"this_property": ["Drawing of randomly displaced supercells: 2 s on 4 vCPUs (AMD EPYC).", "r²SCAN single point, 76 runs: from 6 s (72 atoms, 4 k-points) to 31 s (90 atoms, 2×2×2 k-mesh) on 16 vCPUs (AMD EPYC), summing to 16 min.", "r²SCAN single point, 6 runs: from 19 s (72 atoms, 2 k-points) to 22 s (54 atoms, 4 k-points) on 4 vCPUs (AMD EPYC), summing to 2.1 min.", "r²SCAN DFPT permittivity and Born charges with their ground state (18 atoms, 45 k-points, further k-points of its own for the field's response): 14 s on 16 vCPUs (AMD EPYC).", "phono3py and FourPhonon, phonon Boltzmann transport with three-phonon scattering and randomly sampled four-phonon processes, after a fit of force constants to given forces (18 atoms, 350 three-phonon q-points): 6.2 min on 16 vCPUs (AMD EPYC).", "Together these used 6.2 vCPU-hours."]}}